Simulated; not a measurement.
{"material": "amorphous P₀.₉Si₀.₁O₂.₄₅ on Si", "family": "amorphous insulators on silicon, germanium and other cubic channels", "design": {"channel": "Si", "host": "P", "guest": "Si", "share": 0.1, "nitrogen": 0}, "what": "one periodic stack of amorphous P₀.₉Si₀.₁O₂.₄₅ and Si(001), with two interfaces", "formula": "O104P32Si92", "method": "A stack is periodic, with two abrupt interfaces on Si(001), and has no native oxide, interlayer, hydrogen or fixed charge. The insulator has just enough extra anions to take the electrons of the faces' cut bonds. The insulator was melted and quenched between the faces by the learned potential PET-MAD, with every mass set to 25 u, under restraints that keep the channel whole, its back bonds free of anions, the anions apart and the film unpolarised. Then r²SCAN relaxed it for up to about eight steps at one k-point, with the channel's inner planes held, and lined up the two sides by the potentials at their atoms. The insulator's edges are medians over 6 cells of the glass alone, which PET-MAD quenched and r²SCAN relaxed. They are from PBE0 with 1/ε∞ of exact exchange, in one snapshot of PET-MAD's zero-point and 300 K vibrations. The channel's edges are HSE06's at r²SCAN's lattice, with the valence edge raised as spin–orbit coupling raises r²SCAN's. The code is our DFT code, but for the channel's lattice and spin–orbit shift and the glass's ε∞, which are VASP's.", "check_against_measurements": {"summary": "This method failed its check, against internal photoemission from one group on 12 channels and photoemission from seven groups on silicon. Between channels, a change in the insulator's conduction edge over the channel's valence edge was 0.68 eV off (root mean square), where 0.5 was allowed and predicting no change gives 0.70. A change of insulator was 0.69 eV off for electrons, against 0.64, and 0.87 for holes, against 0.92. Without silica, both were about twice as far off as predicting no change. Against internal photoemission, the conduction edges of insulators other than silica lay 0.5 eV too low on silicon, on average, and 0.5 eV too high on germanium. Barriers for holes were 0.7 eV too high on average, and Al₂O₃'s and HfO₂'s on silicon 0.9 to 2.3 eV too high. Nine of the alloy channels weren't compared, SiGe among them. The channel's gap, which the barrier for electrons subtracts, is unchecked, as are the density, the permittivity and the bonds.", "properties": {}}, "caveats": ["The potential feels no long-range field, and it sets where the ions near the interface end up, and so the interface's dipole. Melting eight pairs again in r²SCAN moved their mean barriers by up to 0.7 eV, and the standard errors leave that out.", "A stack has a gap if r²SCAN gives it over 0.3 eV at its one k-point. The others are averaged in, and the mean is unsound if they are the majority.", "By our own rule, a cell is partly crystallised if its cations' strongest Bragg peak is over half a perfect crystal's. Glassy ones have 0.15 to 0.4 of it, and some lie between.", "The hybrid's gaps of these glasses can miss those of real films by about 2 eV either way. Silica's is 9.9 eV against a measured 8.9 (Afanas'ev and Stesmans, 2000)."], "this_stack": {"electron_barrier_ev": 3.247, "hole_barrier_ev": 4.889, "r2scan_gap_at_one_k_point_ev": 0.535}, "mean_of_all_stacks": {"electron_barrier_ev": null, "hole_barrier_ev": null, "percent_with_a_gap": 30.0}, "partly_crystallised": false, "strongest_bragg_peak_of_the_cations": 0.226, "mean_atom_of_the_channel_faces": {"bonds_to_insulator_anions": 2.312, "bonds_to_insulator_cations": 0.0, "bonds_along_the_face": 0.0, "share_with_under_four_bonds": 0.0}, "largest_force_left_ev_angstrom": 0.463, "quench_ps": 14.1, "structure_from_learned_potential": {"lattice_angstrom": [[10.88, 0.0, 0.0], [0.0, 10.88, 0.0], [0.0, 0.0, 36.844]], "sites_fractional": [["Si", 0.0135, 0.0296, 0.3825], ["Si", 0.234, 0.2226, 0.3704], ["Si", 0.9983, 0.499, 0.3607], ["Si", 0.2343, 0.6301, 0.3866], ["Si", 0.5018, 0.9873, 0.3703], ["Si", 0.7976, 0.2922, 0.3695], ["Si", 0.5328, 0.515, 0.3669], ["Si", 0.7289, 0.7273, 0.368], ["Si", 0.1308, 0.3653, 0.3312], ["Si", 0.377, 0.1183, 0.3341], ["Si", 0.1028, 0.9074, 0.329], ["Si", 0.3705, 0.618, 0.3352], ["Si", 0.6402, 0.3748, 0.3313], ["Si", 0.8846, 0.1221, 0.3354], ["Si", 0.6229, 0.8691, 0.3317], ["Si", 0.8717, 0.6301, 0.3293], ["Si", 0.9999, 0.246, 0.2952], ["Si", 0.2535, 0.0014, 0.2947], ["Si", 0.0028, 0.7558, 0.2952], ["Si", 0.2518, 0.4966, 0.2955], ["Si", 0.5024, 0.249, 0.2972], ["Si", 0.7515, 0.001, 0.2972], ["Si", 0.4929, 0.7475, 0.2963], ["Si", 0.7514, 0.5024, 0.2932], ["Si", 0.125, 0.125, 0.2584], ["Si", 0.375, 0.375, 0.2584], ["Si", 0.125, 0.625, 0.2584], ["Si", 0.375, 0.875, 0.2584], ["Si", 0.625, 0.125, 0.2584], ["Si", 0.875, 0.375, 0.2584], ["Si", 0.625, 0.625, 0.2584], ["Si", 0.875, 0.875, 0.2584], ["Si", 0.0, 0.0, 0.2215], ["Si", 0.25, 0.25, 0.2215], ["Si", 0.0, 0.5, 0.2215], ["Si", 0.25, 0.75, 0.2215], ["Si", 0.5, 0.0, 0.2215], ["Si", 0.75, 0.25, 0.2215], ["Si", 0.5, 0.5, 0.2215], ["Si", 0.75, 0.75, 0.2215], ["Si", 0.125, 0.375, 0.1846], ["Si", 0.375, 0.125, 0.1846], ["Si", 0.125, 0.875, 0.1846], ["Si", 0.375, 0.625, 0.1846], ["Si", 0.625, 0.375, 0.1846], ["Si", 0.875, 0.125, 0.1846], ["Si", 0.625, 0.875, 0.1846], ["Si", 0.875, 0.625, 0.1846], ["Si", 0.0, 0.25, 0.1476], ["Si", 0.25, 0.0, 0.1476], ["Si", 0.0, 0.75, 0.1476], ["Si", 0.25, 0.5, 0.1476], ["Si", 0.5, 0.25, 0.1476], ["Si", 0.75, 0.0, 0.1476], ["Si", 0.5, 0.75, 0.1476], ["Si", 0.75, 0.5, 0.1476], ["Si", 0.125, 0.125, 0.1107], ["Si", 0.375, 0.375, 0.1107], ["Si", 0.125, 0.625, 0.1107], ["Si", 0.375, 0.875, 0.1107], ["Si", 0.625, 0.125, 0.1107], ["Si", 0.875, 0.375, 0.1107], ["Si", 0.625, 0.625, 0.1107], ["Si", 0.875, 0.875, 0.1107], ["Si", 0.0033, 0.994, 0.0726], ["Si", 0.2493, 0.2489, 0.0732], ["Si", 0.9972, 0.4991, 0.0721], ["Si", 0.242, 0.759, 0.0756], ["Si", 0.5029, 0.0028, 0.0733], ["Si", 0.7447, 0.248, 0.0708], ["Si", 0.4939, 0.5022, 0.0741], ["Si", 0.7553, 0.7489, 0.0741], ["Si", 0.1351, 0.3817, 0.0358], ["Si", 0.3683, 0.1189, 0.0366], ["Si", 0.1131, 0.8585, 0.0341], ["Si", 0.384, 0.6528, 0.0416], ["Si", 0.6077, 0.3721, 0.0351], ["Si", 0.8497, 0.087, 0.0378], ["Si", 0.6463, 0.8881, 0.0378], ["Si", 0.8785, 0.6309, 0.0348], ["Si", 0.0704, 0.3086, 0.9781], ["Si", 0.2743, 0.9576, 0.0023], ["Si", 0.0005, 0.7189, 0.9813], ["Si", 0.2402, 0.5541, 0.006], ["Si", 0.4847, 0.2397, 0.9961], ["Si", 0.8008, 0.9462, 0.9916], ["Si", 0.511, 0.7709, 0.9987], ["Si", 0.703, 0.5387, 0.0063], ["O", 0.8563, 0.4301, 0.9097], ["P", 0.4555, 0.2334, 0.7102], ["O", 0.0893, 0.6076, 0.3782], ["P", 0.8582, 0.044, 0.6777], ["O", 0.9622, 0.6953, 0.4377], ["P", 0.2103, 0.4248, 0.8146], ["O", 0.9125, 0.9883, 0.6457], ["P", 0.9473, 0.1592, 0.8056], ["O", 0.5787, 0.1327, 0.9801], ["O", 0.6347, 0.8221, 0.8913], ["O", 0.1524, 0.52, 0.7186], ["P", 0.109, 0.0371, 0.7322], ["O", 0.8182, 0.1842, 0.6693], ["O", 0.3681, 0.4059, 0.4624], ["P", 0.3585, 0.405, 0.4234], ["O", 0.341, 0.2284, 0.6905], ["P", 0.584, 0.4601, 0.6455], ["O", 0.9053, 0.1201, 0.4864], ["O", 0.0496, 0.9933, 0.9215], ["P", 0.7298, 0.2819, 0.7708], ["O", 0.4088, 0.2977, 0.9615], ["O", 0.481, 0.4372, 0.4019], ["O", 0.7328, 0.2536, 0.4083], ["O", 0.2186, 0.0885, 0.748], ["P", 0.8709, 0.0548, 0.454], ["O", 0.6287, 0.6226, 0.3808], ["O", 0.9352, 0.6572, 0.8321], ["P", 0.4318, 0.8106, 0.5039], ["P", 0.4285, 0.5747, 0.5431], ["O", 0.4789, 0.0325, 0.8044], ["O", 0.3246, 0.4406, 0.9046], ["O", 0.6506, 0.1733, 0.7824], ["P", 0.3361, 0.8593, 0.4298], ["O", 0.6772, 0.2016, 0.9206], ["O", 0.3736, 0.6864, 0.5195], ["O", 0.9412, 0.1581, 0.8446], ["O", 0.207, 0.1619, 0.9099], ["O", 0.9988, 0.6888, 0.7292], ["O", 0.9487, 0.8159, 0.8902], ["O", 0.0848, 0.7841, 0.9471], ["P", 0.0584, 0.8497, 0.9104], ["O", 0.4504, 0.6346, 0.5827], ["P", 0.5466, 0.8597, 0.9186], ["O", 0.1117, 0.8887, 0.7285], ["O", 0.7187, 0.3456, 0.8579], ["O", 0.1146, 0.6861, 0.6721], ["O", 0.1531, 0.304, 0.8121], ["O", 0.071, 0.5718, 0.8858], ["P", 0.6409, 0.1554, 0.4239], ["P", 0.4922, 0.1549, 0.7857], ["O", 0.0193, 0.8162, 0.7879], ["O", 0.6388, 0.5649, 0.6195], ["O", 0.0003, 0.0735, 0.7792], ["O", 0.2665, 0.7464, 0.4129], ["P", 0.6399, 0.0975, 0.9425], ["O", 0.5656, 0.8019, 0.9565], ["O", 0.6578, 0.7223, 0.5709], ["O", 0.5673, 0.5684, 0.528], ["P", 0.0427, 0.5969, 0.6977], ["O", 0.4407, 0.2662, 0.801], ["O", 0.5142, 0.5266, 0.8748], ["O", 0.7483, 0.2953, 0.7298], ["O", 0.6058, 0.0783, 0.3888], ["O", 0.7769, 0.6697, 0.5129], ["O", 0.2328, 0.0137, 0.9621], ["O", 0.4881, 0.3659, 0.7274], ["O", 0.9969, 0.8833, 0.3971], ["Si", 0.7115, 0.2672, 0.6866], ["O", 0.6997, 0.3977, 0.6647], ["O", 0.2658, 0.5031, 0.4075], ["O", 0.6204, 0.5634, 0.7425], ["O", 0.9002, 0.3986, 0.38], ["O", 0.134, 0.1202, 0.3834], ["P", 0.628, 0.5438, 0.7853], ["O", 0.599, 0.64, 0.9989], ["O", 0.3137, 0.6483, 0.8724], ["O", 0.5275, 0.5411, 0.6773], ["P", 0.9126, 0.8108, 0.425], ["O", 0.6869, 0.403, 0.7864], ["O", 0.4367, 0.8932, 0.4003], ["O", 0.4685, 0.14, 0.7432], ["O", 0.3547, 0.466, 0.5429], ["O", 0.3878, 0.867, 0.9929], ["P", 0.2482, 0.5691, 0.7463], ["O", 0.5057, 0.5454, 0.8007], ["P", 0.2054, 0.6614, 0.6354], ["P", 0.6575, 0.6849, 0.5287], ["P", 0.0764, 0.7788, 0.7545], ["P", 0.3816, 0.5219, 0.8744], ["O", 0.7457, 0.0076, 0.9544], ["P", 0.0156, 0.5565, 0.8503], ["Si", 0.3193, 0.7996, 0.8759], ["O", 0.2644, 0.4702, 0.7754], ["O", 0.3726, 0.5858, 0.7282], ["O", 0.059, 0.1634, 0.9655], ["O", 0.4185, 0.794, 0.4608], ["O", 0.5422, 0.0073, 0.9246], ["O", 0.9265, 0.6079, 0.9512], ["O", 0.9392, 0.3797, 0.9688], ["O", 0.5411, 0.778, 0.63], ["O", 0.1136, 0.5339, 0.8186], ["O", 0.7264, 0.0615, 0.4449], ["P", 0.7878, 0.6927, 0.8393], ["O", 0.0228, 0.0884, 0.7052], ["O", 0.9491, 0.5161, 0.6841], ["Si", 0.5029, 0.512, 0.7195], ["O", 0.567, 0.8155, 0.8083], ["O", 0.2566, 0.959, 0.4409], ["O", 0.1173, 0.6211, 0.9914], ["O", 0.9274, 0.4387, 0.847], ["O", 0.5369, 0.2013, 0.4442], ["O", 0.8876, 0.8344, 0.9798], ["O", 0.8847, 0.9083, 0.456], ["Si", 0.313, 0.4002, 0.9466], ["P", 0.5694, 0.6844, 0.6036], ["O", 0.3843, 0.9234, 0.5187], ["O", 0.3084, 0.2843, 0.4046], ["O", 0.2264, 0.5293, 0.6327], ["O", 0.5764, 0.7886, 0.5092], ["O", 0.3312, 0.5205, 0.9715], ["O", 0.3693, 0.8588, 0.7704], ["O", 0.7857, 0.7999, 0.4037], ["O", 0.7598, 0.5801, 0.8683], ["O", 0.2001, 0.6943, 0.7599], ["O", 0.7386, 0.4842, 0.9642], ["O", 0.7401, 0.6148, 0.7995], ["O", 0.9353, 0.0926, 0.4177], ["O", 0.5004, 0.3767, 0.6275], ["O", 0.3614, 0.8652, 0.8389], ["P", 0.8011, 0.4408, 0.8698], ["P", 0.1445, 0.0891, 0.9374], ["O", 0.8632, 0.2587, 0.7862], ["P", 0.8689, 0.4824, 0.9487], ["O", 0.7902, 0.9968, 0.7089], ["O", 0.3185, 0.4489, 0.84], ["O", 0.4072, 0.8354, 0.9098], ["P", 0.4474, 0.8737, 0.8025], ["O", 0.1704, 0.3645, 0.9509], ["O", 0.5766, 0.2033, 0.688], ["O", 0.1821, 0.8428, 0.888]]}, "structure_after_r2scan": {"lattice_angstrom": [[10.88, 0.0, 0.0], [0.0, 10.88, 0.0], [0.0, 0.0, 36.844]], "sites_fractional": [["Si", 0.0147, 0.0285, 0.3821], ["Si", 0.2316, 0.226, 0.3725], ["Si", 0.9985, 0.4922, 0.3619], ["Si", 0.2352, 0.6306, 0.3879], ["Si", 0.5085, 0.9834, 0.3707], ["Si", 0.7946, 0.2927, 0.369], ["Si", 0.5333, 0.5144, 0.3667], ["Si", 0.7283, 0.7242, 0.3676], ["Si", 0.1299, 0.3616, 0.3312], ["Si", 0.3801, 0.1215, 0.3373], ["Si", 0.1117, 0.9028, 0.3316], ["Si", 0.3683, 0.6159, 0.3354], ["Si", 0.6404, 0.3771, 0.3304], ["Si", 0.882, 0.1226, 0.3349], ["Si", 0.6234, 0.8655, 0.331], ["Si", 0.8757, 0.6286, 0.3304], ["Si", 0.9989, 0.2448, 0.2949], ["Si", 0.256, 0.0038, 0.2961], ["Si", 0.0045, 0.7574, 0.296], ["Si", 0.25, 0.4949, 0.2956], ["Si", 0.5022, 0.2488, 0.2974], ["Si", 0.7509, 0.9998, 0.2967], ["Si", 0.4913, 0.7455, 0.2961], ["Si", 0.7543, 0.5047, 0.2931], ["Si", 0.125, 0.125, 0.2584], ["Si", 0.375, 0.375, 0.2584], ["Si", 0.125, 0.625, 0.2584], ["Si", 0.375, 0.875, 0.2584], ["Si", 0.625, 0.125, 0.2584], ["Si", 0.875, 0.375, 0.2584], ["Si", 0.625, 0.625, 0.2584], ["Si", 0.875, 0.875, 0.2584], ["Si", 0.0, 0.0, 0.2215], ["Si", 0.25, 0.25, 0.2215], ["Si", 0.0, 0.5, 0.2215], ["Si", 0.25, 0.75, 0.2215], ["Si", 0.5, 0.0, 0.2215], ["Si", 0.75, 0.25, 0.2215], ["Si", 0.5, 0.5, 0.2215], ["Si", 0.75, 0.75, 0.2215], ["Si", 0.125, 0.375, 0.1846], ["Si", 0.375, 0.125, 0.1846], ["Si", 0.125, 0.875, 0.1846], ["Si", 0.375, 0.625, 0.1846], ["Si", 0.625, 0.375, 0.1846], ["Si", 0.875, 0.125, 0.1846], ["Si", 0.625, 0.875, 0.1846], ["Si", 0.875, 0.625, 0.1846], ["Si", 0.0, 0.25, 0.1476], ["Si", 0.25, 0.0, 0.1476], ["Si", 0.0, 0.75, 0.1476], ["Si", 0.25, 0.5, 0.1476], ["Si", 0.5, 0.25, 0.1476], ["Si", 0.75, 0.0, 0.1476], ["Si", 0.5, 0.75, 0.1476], ["Si", 0.75, 0.5, 0.1476], ["Si", 0.125, 0.125, 0.1107], ["Si", 0.375, 0.375, 0.1107], ["Si", 0.125, 0.625, 0.1107], ["Si", 0.375, 0.875, 0.1107], ["Si", 0.625, 0.125, 0.1107], ["Si", 0.875, 0.375, 0.1107], ["Si", 0.625, 0.625, 0.1107], ["Si", 0.875, 0.875, 0.1107], ["Si", 1.0, 0.0008, 0.0734], ["Si", 0.2479, 0.2507, 0.0725], ["Si", 0.9964, 0.5006, 0.0719], ["Si", 0.2452, 0.757, 0.0758], ["Si", 0.5018, 0.0059, 0.0728], ["Si", 0.7416, 0.2517, 0.0716], ["Si", 0.4957, 0.5009, 0.0745], ["Si", 0.7551, 0.7488, 0.0737], ["Si", 0.1315, 0.3834, 0.0349], ["Si", 0.3713, 0.1269, 0.0351], ["Si", 0.1232, 0.875, 0.0368], ["Si", 0.3845, 0.6468, 0.0417], ["Si", 0.6086, 0.3745, 0.0349], ["Si", 0.8547, 0.1057, 0.0383], ["Si", 0.6398, 0.8857, 0.0385], ["Si", 0.8791, 0.6314, 0.0336], ["Si", 0.0619, 0.3025, 0.9786], ["Si", 0.2821, 0.9632, 0.003], ["Si", 0.0133, 0.7547, 0.9945], ["Si", 0.2354, 0.5551, 0.0067], ["Si", 0.4821, 0.2522, 0.9946], ["Si", 0.7909, 0.9612, 0.9959], ["Si", 0.5102, 0.762, 0.0003], ["Si", 0.7101, 0.5342, 0.0057], ["O", 0.8169, 0.3928, 0.9078], ["P", 0.4713, 0.1855, 0.7048], ["O", 0.0925, 0.5908, 0.3825], ["P", 0.9009, 0.0459, 0.6968], ["O", 0.9546, 0.6992, 0.4399], ["P", 0.1588, 0.4429, 0.8052], ["O", 0.9366, 0.9452, 0.6729], ["P", 0.9938, 0.2092, 0.8037], ["O", 0.5797, 0.1542, 0.9761], ["O", 0.6013, 0.8244, 0.8899], ["O", 0.1313, 0.551, 0.7144], ["P", 0.1201, 0.0835, 0.7425], ["O", 0.8479, 0.1632, 0.673], ["O", 0.3895, 0.4009, 0.4637], ["P", 0.365, 0.411, 0.4254], ["O", 0.3673, 0.1545, 0.6826], ["P", 0.5883, 0.4137, 0.6398], ["O", 0.9271, 0.1171, 0.4851], ["O", 0.0398, 0.9909, 0.9261], ["P", 0.7398, 0.2669, 0.7684], ["O", 0.4, 0.3113, 0.9609], ["O", 0.4823, 0.4291, 0.4004], ["O", 0.7227, 0.2548, 0.4067], ["O", 0.233, 0.1518, 0.7465], ["P", 0.8721, 0.0598, 0.4538], ["O", 0.6276, 0.6215, 0.382], ["O", 0.877, 0.6632, 0.8274], ["P", 0.442, 0.7656, 0.4986], ["P", 0.4158, 0.5323, 0.5374], ["O", 0.4988, 0.0069, 0.8026], ["O", 0.3005, 0.4469, 0.9023], ["O", 0.6651, 0.1555, 0.781], ["P", 0.3369, 0.8564, 0.4288], ["O", 0.6592, 0.1653, 0.9109], ["O", 0.3718, 0.6451, 0.5128], ["O", 0.9757, 0.1872, 0.8418], ["O", 0.1985, 0.1556, 0.9115], ["O", 0.0311, 0.7437, 0.7358], ["O", 0.9248, 0.8181, 0.8964], ["O", 0.0695, 0.7815, 0.9513], ["P", 0.0383, 0.8467, 0.9152], ["O", 0.4517, 0.5961, 0.5759], ["P", 0.5215, 0.8488, 0.9208], ["O", 0.1273, 0.9355, 0.7399], ["O", 0.7134, 0.3236, 0.85], ["O", 0.0756, 0.7155, 0.6692], ["O", 0.0999, 0.3174, 0.7959], ["O", 0.0598, 0.6088, 0.8719], ["P", 0.6388, 0.1516, 0.4232], ["P", 0.5084, 0.132, 0.7834], ["O", 0.0965, 0.801, 0.7992], ["O", 0.638, 0.5101, 0.6109], ["O", 0.0372, 0.1012, 0.7795], ["O", 0.2505, 0.7628, 0.4089], ["P", 0.6262, 0.0864, 0.9409], ["O", 0.5488, 0.7761, 0.9556], ["O", 0.6655, 0.6561, 0.56], ["O", 0.5508, 0.5061, 0.5217], ["P", 0.0204, 0.6517, 0.7033], ["O", 0.4487, 0.239, 0.7986], ["O", 0.4718, 0.4948, 0.859], ["O", 0.7486, 0.2903, 0.7275], ["O", 0.6249, 0.0552, 0.391], ["O", 0.7683, 0.5766, 0.5019], ["O", 0.2359, 0.0019, 0.9616], ["O", 0.4789, 0.3262, 0.719], ["O", 0.999, 0.8857, 0.4], ["Si", 0.7296, 0.2394, 0.685], ["O", 0.7086, 0.3614, 0.6593], ["O", 0.2884, 0.53, 0.4163], ["O", 0.6063, 0.53, 0.7365], ["O", 0.8987, 0.395, 0.3813], ["O", 0.1325, 0.1237, 0.3868], ["P", 0.5983, 0.5071, 0.7791], ["O", 0.6049, 0.6356, 0.0007], ["O", 0.2983, 0.6499, 0.8675], ["O", 0.5313, 0.5007, 0.6703], ["P", 0.908, 0.8138, 0.4255], ["O", 0.6806, 0.384, 0.7833], ["O", 0.4399, 0.8875, 0.3999], ["O", 0.4863, 0.1079, 0.7414], ["O", 0.3293, 0.434, 0.5414], ["O", 0.3906, 0.8656, 0.9957], ["P", 0.2447, 0.5748, 0.7382], ["O", 0.4697, 0.4949, 0.7885], ["P", 0.1715, 0.6878, 0.6341], ["P", 0.6537, 0.6106, 0.5184], ["P", 0.1344, 0.8128, 0.7618], ["P", 0.3451, 0.5158, 0.8685], ["O", 0.7325, 0.0046, 0.9569], ["P", 0.9762, 0.5768, 0.8432], ["Si", 0.2958, 0.7999, 0.8778], ["O", 0.2339, 0.4808, 0.7704], ["O", 0.3629, 0.5445, 0.719], ["O", 0.0705, 0.153, 0.9713], ["O", 0.4122, 0.7662, 0.4563], ["O", 0.5177, 0.991, 0.9332], ["O", 0.9432, 0.5601, 0.9402], ["O", 0.9218, 0.341, 0.9651], ["O", 0.5695, 0.7336, 0.6198], ["O", 0.0547, 0.5396, 0.8059], ["O", 0.7266, 0.0848, 0.4509], ["P", 0.7235, 0.6698, 0.8375], ["O", 0.0347, 0.1162, 0.7109], ["O", 0.9062, 0.5854, 0.7], ["Si", 0.4955, 0.4718, 0.7117], ["O", 0.4947, 0.775, 0.8014], ["O", 0.2736, 0.9598, 0.4448], ["O", 0.116, 0.6353, 0.9978], ["O", 0.9103, 0.4472, 0.8478], ["O", 0.5215, 0.1892, 0.438], ["O", 0.8915, 0.8592, 0.9876], ["O", 0.8705, 0.9123, 0.4554], ["Si", 0.297, 0.4066, 0.9454], ["P", 0.5787, 0.6344, 0.5941], ["O", 0.4185, 0.876, 0.519], ["O", 0.2897, 0.3041, 0.4068], ["O", 0.2641, 0.5996, 0.646], ["O", 0.5826, 0.7195, 0.4983], ["O", 0.3126, 0.5304, 0.9686], ["O", 0.3085, 0.9047, 0.7776], ["O", 0.7848, 0.8014, 0.4025], ["O", 0.7233, 0.5557, 0.8673], ["O", 0.2456, 0.71, 0.7501], ["O", 0.7392, 0.4761, 0.9642], ["O", 0.688, 0.5963, 0.7981], ["O", 0.9228, 0.0925, 0.4153], ["O", 0.5059, 0.3213, 0.6256], ["O", 0.346, 0.8811, 0.8441], ["P", 0.7805, 0.4203, 0.8678], ["P", 0.1425, 0.0814, 0.9399], ["O", 0.8763, 0.2652, 0.782], ["P", 0.8633, 0.4544, 0.9448], ["O", 0.8251, 0.0394, 0.7301], ["O", 0.2419, 0.4432, 0.8378], ["O", 0.3814, 0.8222, 0.9131], ["P", 0.4083, 0.8777, 0.8043], ["O", 0.1575, 0.3622, 0.9503], ["O", 0.6011, 0.1642, 0.6869], ["O", 0.1594, 0.8369, 0.8908]]}, "definitions": "The barrier for holes is the channel's valence edge less the insulator's, and that for electrons is the insulator's conduction edge less the channel's. By our own rule, the glass's valence edge passes over one filled level for every 20 anions, which in oxides usually puts it 0.2 to 0.7 eV under the highest, and with nitrogen can put it further. Its conduction edge passes over up to as many empty levels that are spread over fewer than ten atoms.", "notes_on_the_results": {"why_null": "Most of this design's stacks have no gap, so charge can cross their interfaces and pin the line-up. The mean barriers are left null, as are those of each stack with no gap."}, "run_times": ["r²SCAN and HSE06 on the channel's crystal in our DFT code (8 atoms): 26 s on 16 vCPUs (Intel Xeon).", "melt, quench and vibrations of the glass with PET-MAD, 6 runs (107 atoms): 1,215 to 2,774 s each on 4 vCPUs (AMD EPYC, Intel Xeon).", "r²SCAN relaxation of the glass in our DFT code, 6 runs (107 atoms): 667 to 1,378 s each on 16 vCPUs (AMD EPYC, Intel Xeon).", "levels of the glass in our DFT code, once with HSE06 and twice with dielectric-dependent PBE0, 6 runs (107 atoms): 243 to 469 s each on 16 vCPUs (AMD EPYC, Intel Xeon).", "melt and quench of the insulator on the channel with PET-MAD, 10 runs (228 atoms): 528 to 1,552 s each on 16 vCPUs (AMD EPYC, Intel Xeon).", "r²SCAN relaxation of the stack in our DFT code, 10 runs (228 atoms): 185 to 656 s each on 16 vCPUs (AMD EPYC, Intel Xeon)."]}